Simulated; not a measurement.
{"series": "Films of CaCo2Si2 (space group I4/mmm) with diffuse faces", "what_changes": "the face and the current's direction", "about": "These values are gathered from the members' own records, and the series may have further members that aren't given here. A pair of members is compared in the methods that have both. The methods disagree on it if two put it in opposite orders, each by more than any stated margin, and it's otherwise too close to tell if one is within that margin. Signs are counted likewise. A percentage is null where the mean size is within the margin. Agreement between methods doesn't show that they're right.", "quantities": [{"quantity": "the resistivity at 10 nm and 295 K, in µΩ cm", "methods_and_checks": ["Plane-wave PAW DFT, on perfect crystals, each at its functional's own 0 K lattice. Each film or square line is a flawless single crystal at 295 K, with the bulk's bands, and with walls that are assumed to scatter every electron diffusely. Grain boundaries, liners, surface states and confinement are left out, so the narrowest widths only show that model's limit. It's solved in the relaxation-time approximation, in which each state takes the transport time of the nearest patch of the Fermi surface in the bulk's full Boltzmann solution for scattering by phonons. A mean is over 192 evenly spread orientations, as for long grains in series. This model passed its lab check on elemental metals' films. With diffuse faces the main method differed from 16 measured rises in resistivity of thin single-crystal films, of 6 elemental metals and nearly all from one laboratory, by 39% on average (12 too low), where our limit for passing is 50%, and gave about half of the one magnet's. It differed from 12 less certain values by a factor of 1.5 on average. An earlier study of this model missed a stricter limit on more films. Lines are unchecked. No compound has a firm check. The indices count a conventional cell whose a, b and c are 3.87, 3.87 and 9.88 Å."], "members": [{"member": "(001), with the current along [100]", "r²SCAN": 25.2, "PBEsol": 22.5, "RPBE": 23.6}, {"member": "(001), with the current at right angles to [100]", "r²SCAN": 25.2, "PBEsol": 22.5, "RPBE": 23.6}, {"member": "(100), with the current along [010]", "r²SCAN": 23.4, "PBEsol": 21.9, "RPBE": 23.1}, {"member": "(100), with the current at right angles to [010]", "r²SCAN": 13.0, "PBEsol": 13.1, "RPBE": 14.5}, {"member": "(110), with the current along [1-10]", "r²SCAN": 21.4, "PBEsol": 21.2, "RPBE": 22.8}, {"member": "(110), with the current at right angles to [1-10]", "r²SCAN": 13.7, "PBEsol": 13.8, "RPBE": 15.2}, {"member": "(101), with the current along [010]", "r²SCAN": 24.4, "PBEsol": 22.7, "RPBE": 23.9}, {"member": "(101), with the current at right angles to [010]", "r²SCAN": 15.3, "PBEsol": 15.0, "RPBE": 16.6}, {"member": "(111), with the current along [1-10]", "r²SCAN": 21.5, "PBEsol": 21.3, "RPBE": 22.9}, {"member": "(111), with the current at right angles to [1-10]", "r²SCAN": 14.1, "PBEsol": 14.0, "RPBE": 15.5}], "agreement": {"margin": 0.2, "all methods": {"on_each_member's_sign": {"agree": 10, "disagree": 0}, "on_each_pair's_order": {"agree": 39, "disagree": 2, "too_close_to_tell": 4}}, "PBEsol against r²SCAN": {"on_each_member's_sign": {"agree": 10, "disagree": 0}, "on_each_pair's_order": {"agree": 40, "disagree": 0, "too_close_to_tell": 5}, "mean_difference": -0.92, "mean_absolute_difference_as_percent_of_the_mean_size": 4.9, "mean_absolute_difference_in_changes_between_members_as_percent_of_their_mean_size": 21.3}, "RPBE against r²SCAN": {"on_each_member's_sign": {"agree": 10, "disagree": 0}, "on_each_pair's_order": {"agree": 40, "disagree": 2, "too_close_to_tell": 3}, "mean_difference": 0.45, "mean_absolute_difference_as_percent_of_the_mean_size": 6.3, "mean_absolute_difference_in_changes_between_members_as_percent_of_their_mean_size": 24.2}}}]}